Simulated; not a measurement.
{"formula": "Pu3Au4Al2", "space_group": "C2/m", "property": "relaxed structure and formation energy", "method": {"name": "r²SCAN", "program": "dft", "known_error": "On compounds of Pa to Cm in our tests, with or without rVV10, it missed over 50 measured formation enthalpies by 0.07 to 0.08 eV per atom and 147 volumes by 2.2% on average."}, "notes": ["A learned potential took the relaxation's first steps, and DFT finished it. No distortion of lower symmetry was looked for, except any that an order of spins or orbitals brings, so the crystal may be unstable against one.", "The values with spin–orbit coupling rest on a further run, with no atom moved and the spins started along c. All the others leave it out. With Pa to Cm we haven't tested the coupling's effect on the formation energy against measurement, and it can differ much between functionals and between programs.", "The hull is built from a list of measured and predicted phases of these elements, in the same method. Most of those were relaxed by a learned potential and then loosely by DFT, which in a few left the potential's cell as it was.", "In our tests the cohesive energies of 22 transition metals missed by 0.4 eV per atom on average, and a compound carries its elements' errors in proportion.", "In our tests the cohesive energies of Th to Cm missed by up to 1 eV per atom.", "The density takes Pu's mass number as 244.", "The states at the Fermi level are averaged over about 0.1 eV.", "A label such as Pu1 counts that element's sites, in the structure's order.", "A partly filled 5f shell has several states in r²SCAN, and a calculation can end in one that is up to 0.1 eV per atom above the lowest, with another gap and another ranking of the magnetic orders. In our tests, r²SCAN's volumes for metals with moments on plutonium ran from 6% too small to 10% too large.", "The moments on plutonium are the spins alone, without the orbital moment, which opposes the spin and is usually as large or larger. The real moments on plutonium, and their order, may be quite different, and in many such metals they vanish. With five 5f electrons plutonium's real moment is about 1 μB at most, and with six it is zero, so a larger spin here doesn't mean a larger real moment.", "Plutonium has no stable isotope, so this crystal is radioactive.", "DFT can miss strong correlation in the 5f bands of plutonium, so the real states at the Fermi level may be quite different.", "r²SCAN can give a metal moments that are too large, or that the real one lacks, and can choose the wrong order."], "caution": "Some of these results are doubtful; see the notes after them.", "values": {"formation_energy_eV_per_atom": -0.666, "energy_above_hull_meV_per_atom": 0, "cohesive_energy_eV_per_atom": 4.07, "band_gap_eV": 0.0, "states_at_fermi_level_per_eV_per_atom": 0.83, "unenhanced_sommerfeld_coefficient_mJ_per_K2_per_mol_of_atoms": 1.97, "density_g_per_cm3": 13.17, "volume_Å3_per_atom": 22.05, "magnetic_order": "antiferromagnetic", "kind_of_order_is_decided_in_this_method": false, "net_moment_μB_per_formula_unit": 0.0, "formation_energy_with_spin_orbit_eV_per_atom": -0.673, "band_gap_with_spin_orbit_eV": 0.0, "states_at_fermi_level_with_spin_orbit_per_eV_per_atom": 1.02, "dimensions_of_bonding": 3, "is_polar": false, "nearest_neighbours_Å": {"Au–Al": 2.59, "Pu–Au": 3.06}, "neighbours": {"Pu1": "8 Au (4 at 3.16, 2 at 3.27 and 2 at 3.43 Å), 4 Al at 3.52 Å and 2 Pu at 3.76 Å", "Pu2": "8 Au at 3.06 to 3.44 Å, 4 Al (1 at 3.21 and 3 at 3.22 Å) and 2 Pu at 3.35 and 3.76 Å", "Au1": "3 Al (2 at 2.59 and 1 at 2.74 Å), 1 Au at 3.01 Å and 6 Pu at 3.20 to 3.44 Å", "Au2": "1 Al at 2.59 Å, 2 Au at 2.86 Å and 6 Pu at 3.06 to 3.43 Å", "Al": "4 Au (3 at 2.59 and 1 at 2.74 Å) and 6 Pu (1 at 3.21, 3 at 3.22 and 2 at 3.52 Å)"}, "shortest_distances_of_other_pairs_Å": {"Al–Al": 3.58}, "lowest_mixture_of_other_formulas": [{"formula": "PuAuAl", "space_group": "Pnma", "share_of_atoms": 0.667, "formation_energy_eV_per_atom": -0.636, "structure_is_by_analogy": true}, {"formula": "PuAu2", "space_group": "P6/mmm", "share_of_atoms": 0.333, "formation_energy_eV_per_atom": -0.664, "structure_is_by_analogy": true}], "energy_above_that_mixture_meV_per_atom": -21}, "structure": {"cell": {"a": 10.973, "b": 4.556, "c": 10.74, "beta": 132.35}, "sites": [["Pu", "2a", 0, 0, 0], ["Pu", "4i", 0.0467, 0, 0.6841], ["Au", "4i", 0.3187, 0, 0.4055], ["Au", "4i", 0.3564, 0, 0.0732], ["Al", "4i", 0.3295, 0, 0.6684]], "relaxed_in": "r²SCAN", "before_relaxation": {"source": "a calculated one from the Open Quantum Materials Database", "left_out_as_compressed": true, "compared_with": "the relaxed cell, which is over 3% larger"}}, "notes_on_the_results": {"notes": ["The crystal's relaxation moved far from the starting structure.", "The formation energy is relative to distorted δ-Pu (not its usual form, antiferromagnetic in r²SCAN, unlike the real metal), fcc Au and fcc Al.", "Another structure of this formula, one from OQMD in space group C2/m too but with its atoms arranged differently, lies 24 meV per atom above the crystal.", "The magnetic order is undecided, since the lowest states are too close to rank with confidence.", "Spin–orbit coupling's change in the states at the Fermi level is so large that it may come from a sharp peak in the density of states, and is then unreliable."]}, "run_times": {"relaxation_and_ground_state": ["The learned potential PET-OMat, first guess at the structure, which DFT may not use (9 atoms): 12 s on 4 vCPUs (AMD EPYC).", "r²SCAN single point (9 atoms, 60 k-points, spin-polarised): 29 s on 4 vCPUs (AMD EPYC).", "r²SCAN single point, 27 runs (spin-polarised): from 15 s (9 atoms, 192 k-points, light settings) to 10 min (9 atoms, 450 k-points) on 16 vCPUs, summing to 48 min.", "r²SCAN single point (18 atoms, 225 k-points, spin-polarised): 6.5 min on 32 vCPUs (AMD EPYC).", "r²SCAN relaxation, 6 runs (spin-polarised): from 2.0 min (9 atoms, 240 k-points, 8 steps) to 22 min (9 atoms, 450 k-points, 7 steps) on 16 vCPUs, summing to 53 min.", "r²SCAN relaxation, 2 runs (18 atoms, 120 k-points, spin-polarised): 3.5 min (2 steps) and 26 min (14 steps) on 32 vCPUs (AMD EPYC).", "r²SCAN relaxation, with its SCF unconverged, 4 runs (spin-polarised): from 2.6 min (18 atoms, 120 k-points) to 5.6 min (18 atoms, 120 k-points, 4 steps) on 16 vCPUs, summing to 16 min.", "r²SCAN single point, with its SCF unconverged (18 atoms, 225 k-points, spin-polarised): 7.1 min on 16 vCPUs (Intel Xeon).", "r²SCAN single point with band energies, with its SCF unconverged (18 atoms, 225 k-points, bands at 168 k-points, spin-polarised): 9.1 min on 16 vCPUs (Intel Xeon).", "r²SCAN single point with band energies (18 atoms, 225 k-points, bands at 168 k-points, spin-polarised): 2.1 min on 32 vCPUs (AMD EPYC).", "r²SCAN single point with density of states (18 atoms, 54 k-points, 432-point k-mesh for the density of states, spin-polarised): 12 min on 16 vCPUs (Intel Xeon).", "r²SCAN+SOC single point with density of states (18 atoms, 54 k-points, 432-point k-mesh for the density of states): 60 min on 16 vCPUs (Intel Xeon).", "Together these used 75 vCPU-hours."]}}